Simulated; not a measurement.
{"formula": "K4Fe4(PO4)5", "space_group": "Cc", "property": "electric field gradients and quadrupole couplings", "method": {"name": "r²SCAN+U (U = 2.5 eV on Fe)", "program": "dft", "known_error": "In our tests on 74 crystals, none a known magnet or with a U, 83 quadrupole couplings lay typically 10% from the measured ones, but small ones can be far off, and in four salts with nearly degenerate d orbitals Fe's Mössbauer splittings were mostly 1.6 to 3 times too large."}, "notes": ["The gradients are for atoms at rest. Vzz is the tensor's principal value of largest size. A coupling is the size of eQVzz/h, for the isotope's tabulated quadrupole moment Q (Stone, IAEA, INDC(NDS)-0833, 2021). A site's number counts its element's sites in the structure's order.", "The gradients are those of the magnetic state, whose order, uneven filling of the orbitals or slight distortion can give a site a gradient or an asymmetry that the structure's symmetry forbids. Where it makes a site's atoms differ, the largest is given. An NQR line leaves out the hyperfine field of that order, which would split it.", "The remaining notes are on the crystal's structure and ground state.", "In our tests on oxides, the gap in r²SCAN with a U missed measured ones by 0.5 eV on average, and was about as often too wide as too narrow.", "r²SCAN+U can choose the wrong magnetic order, or give one to a crystal that really has none.", "With a U, an order of the d orbitals can distort a crystal far more than it really does."], "caution": "Some of these results are doubtful; see the notes after them.", "structure": {"cell": {"a": 13.766, "b": 13.724, "c": 9.572, "beta": 90.54}, "sites": [["K", "4a", 0, 0.049, 0], ["K", "4a", 0.0658, 0.3822, 0.0954], ["K", "4a", 0.1625, 0.3766, 0.5899], ["K", "4a", 0.2315, 0.0507, 0.5196], ["Fe", "4a", 0.2343, 0.19, 0.8448], ["Fe", "4a", 0.3029, 0.383, 0.2585], ["Fe", "4a", 0.4243, 0.1178, 0.2656], ["Fe", "4a", 0.4926, 0.3093, 0.8406], ["P", "4a", 0.0243, 0.1633, 0.6839], ["P", "4a", 0.1978, 0.1663, 0.1898], ["P", "4a", 0.2742, 0.4138, 0.9159], ["P", "4a", 0.366, 0.2514, 0.5488], ["P", "4a", 0.4462, 0.0818, 0.9205], ["O", "4a", 0, 0.2696, 0.7221], ["O", "4a", 0.0067, 0.3277, 0.3787], ["O", "4a", 0.0466, 0.1556, 0.5276], ["O", "4a", 0.1101, 0.1245, 0.7669], ["O", "4a", 0.1117, 0.1301, 0.2787], ["O", "4a", 0.1729, 0.1497, 0.0377], ["O", "4a", 0.2055, 0.3312, 0.8752], ["O", "4a", 0.2174, 0.2745, 0.2243], ["O", "4a", 0.2404, 0.4946, 0.3343], ["O", "4a", 0.2641, 0.4385, 0.0715], ["O", "4a", 0.2786, 0.2227, 0.6354], ["O", "4a", 0.2876, 0.1047, 0.2325], ["O", "4a", 0.3393, 0.3375, 0.4515], ["O", "4a", 0.3401, 0.093, 0.8791], ["O", "4a", 0.3805, 0.3901, 0.8793], ["O", "4a", 0.3996, 0.1631, 0.4611], ["O", "4a", 0.4358, 0.4028, 0.2154], ["O", "4a", 0.4526, 0.2838, 0.6427], ["O", "4a", 0.4603, 0.0622, 0.0774], ["O", "4a", 0.4917, 0.0058, 0.3422]], "relaxed_in": "r²SCAN+U (U = 2.5 eV on Fe)", "starting_structure": "a calculated one from the Materials Project"}, "values": {"sites": {"K1": {"Vzz_1e21_V_per_m2": -1.44, "asymmetry": 0.29, "Vzz_axis": "at 80° to its shortest bond (to O)", "isotope": "39K", "quadrupole_coupling_size_MHz": 2.09, "highest_NQR_line_MHz": 1.06}, "K2": {"Vzz_1e21_V_per_m2": -1.84, "asymmetry": 0.31, "Vzz_axis": "at 29° to its shortest bond (to O)", "isotope": "39K", "quadrupole_coupling_size_MHz": 2.69, "highest_NQR_line_MHz": 1.37}, "K3": {"Vzz_1e21_V_per_m2": 1.16, "asymmetry": 0.86, "Vzz_axis": "at 68° to its shortest bond (to O)", "isotope": "39K", "quadrupole_coupling_size_MHz": 1.68, "highest_NQR_line_MHz": 0.94}, "K4": {"Vzz_1e21_V_per_m2": -2.35, "asymmetry": 0.35, "Vzz_axis": "at 25° to its shortest bond (to O)", "isotope": "39K", "quadrupole_coupling_size_MHz": 3.43, "highest_NQR_line_MHz": 1.75}, "Fe1": {"Vzz_1e21_V_per_m2": 17.6, "asymmetry": 0.24}, "Fe2": {"Vzz_1e21_V_per_m2": 1.62, "asymmetry": 0.36}, "Fe3": {"Vzz_1e21_V_per_m2": -1.06, "asymmetry": 0.59}, "Fe4": {"Vzz_1e21_V_per_m2": -2.77, "asymmetry": 0.62}, "P1": {"Vzz_1e21_V_per_m2": -2.18, "asymmetry": 0.86}, "P2": {"Vzz_1e21_V_per_m2": -2.62, "asymmetry": 0.48}, "P3": {"Vzz_1e21_V_per_m2": -1.56, "asymmetry": 0.89}, "P4": {"Vzz_1e21_V_per_m2": -1.82, "asymmetry": 0.22}, "P5": {"Vzz_1e21_V_per_m2": -1.45, "asymmetry": 0.6}, "O1": {"Vzz_1e21_V_per_m2": 10.4, "asymmetry": 0.31, "isotope": "17O", "quadrupole_coupling_size_MHz": 6.43, "highest_NQR_line_MHz": 1.89}, "O2": {"Vzz_1e21_V_per_m2": 9.63, "asymmetry": 0.42, "isotope": "17O", "quadrupole_coupling_size_MHz": 5.96, "highest_NQR_line_MHz": 1.73}, "O3": {"Vzz_1e21_V_per_m2": 9.03, "asymmetry": 0.18, "isotope": "17O", "quadrupole_coupling_size_MHz": 5.59, "highest_NQR_line_MHz": 1.67}, "O4": {"Vzz_1e21_V_per_m2": 8.63, "asymmetry": 0.35, "isotope": "17O", "quadrupole_coupling_size_MHz": 5.34, "highest_NQR_line_MHz": 1.57}, "O5": {"Vzz_1e21_V_per_m2": 9.48, "asymmetry": 0.48, "isotope": "17O", "quadrupole_coupling_size_MHz": 5.87, "highest_NQR_line_MHz": 1.69}, "O6": {"Vzz_1e21_V_per_m2": 8.12, "asymmetry": 0.2, "isotope": "17O", "quadrupole_coupling_size_MHz": 5.03, "highest_NQR_line_MHz": 1.5}, "O7": {"Vzz_1e21_V_per_m2": 8.58, "asymmetry": 0.38, "isotope": "17O", "quadrupole_coupling_size_MHz": 5.31, "highest_NQR_line_MHz": 1.55}, "O8": {"Vzz_1e21_V_per_m2": 10.2, "asymmetry": 0.34, "isotope": "17O", "quadrupole_coupling_size_MHz": 6.29, "highest_NQR_line_MHz": 1.85}, "O9": {"Vzz_1e21_V_per_m2": 9.43, "asymmetry": 0.41, "isotope": "17O", "quadrupole_coupling_size_MHz": 5.84, "highest_NQR_line_MHz": 1.7}, "O10": {"Vzz_1e21_V_per_m2": 9.07, "asymmetry": 0.3, "isotope": "17O", "quadrupole_coupling_size_MHz": 5.62, "highest_NQR_line_MHz": 1.66}, "O11": {"Vzz_1e21_V_per_m2": 8.89, "asymmetry": 0.12, "isotope": "17O", "quadrupole_coupling_size_MHz": 5.5, "highest_NQR_line_MHz": 1.65}, "O12": {"Vzz_1e21_V_per_m2": 9.63, "asymmetry": 0.41, "isotope": "17O", "quadrupole_coupling_size_MHz": 5.96, "highest_NQR_line_MHz": 1.73}, "O13": {"Vzz_1e21_V_per_m2": 9.9, "asymmetry": 0.15, "isotope": "17O", "quadrupole_coupling_size_MHz": 6.13, "highest_NQR_line_MHz": 1.83}, "O14": {"Vzz_1e21_V_per_m2": 9.25, "asymmetry": 0.3, "isotope": "17O", "quadrupole_coupling_size_MHz": 5.72, "highest_NQR_line_MHz": 1.69}, "O15": {"Vzz_1e21_V_per_m2": 10.4, "asymmetry": 0.33, "isotope": "17O", "quadrupole_coupling_size_MHz": 6.46, "highest_NQR_line_MHz": 1.9}, "O16": {"Vzz_1e21_V_per_m2": 9.77, "asymmetry": 0.17, "isotope": "17O", "quadrupole_coupling_size_MHz": 6.05, "highest_NQR_line_MHz": 1.8}, "O17": {"Vzz_1e21_V_per_m2": 9.11, "asymmetry": 0.48, "isotope": "17O", "quadrupole_coupling_size_MHz": 5.64, "highest_NQR_line_MHz": 1.62}, "O18": {"Vzz_1e21_V_per_m2": 9.86, "asymmetry": 0.11, "isotope": "17O", "quadrupole_coupling_size_MHz": 6.1, "highest_NQR_line_MHz": 1.83}, "O19": {"Vzz_1e21_V_per_m2": 9.29, "asymmetry": 0.23, "isotope": "17O", "quadrupole_coupling_size_MHz": 5.75, "highest_NQR_line_MHz": 1.71}, "O20": {"Vzz_1e21_V_per_m2": 9.21, "asymmetry": 0.48, "isotope": "17O", "quadrupole_coupling_size_MHz": 5.7, "highest_NQR_line_MHz": 1.64}}}, "ground_state": {"method": "r²SCAN+U", "program": "dft", "energy_above_hull_meV_per_atom": 0, "magnetic_order": "antiferromagnetic"}, "notes_on_the_results": {"notes": ["Where the asymmetry is near 1, Vzz's sign and axis say little.", "The remaining notes are on the crystal's structure and ground state.", "The crystal's relaxation began in space group P-42_1c with 66 atoms in the primitive cell, and didn't keep that symmetry.", "The electrons with a U may settle in several states, and this is the lowest that a search found in this cell."]}, "run_times": {"this_property": ["r²SCAN+U single point with electric field gradients (66 atoms, 48 k-points, spin-polarised): 7.4 min on 16 vCPUs (AMD EPYC)."]}}